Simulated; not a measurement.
{"formula": "Ni3S2", "space_group": "R32", "property": "the formation energy and the cohesive energy", "method": {"name": "the RPA on formation and cohesion, starting from the crystal as relaxed in r²SCAN", "program": "VASP 6.6.1", "as_run": ["VASP calculated the energy by the RPA, with exact exchange, on r²SCAN's orbitals, for the structure that r²SCAN relaxed, and moved no atom."], "by_quantity": ["formation energy, cohesive energy: RPA"], "in_general": "Exact exchange plus correlation in the random-phase approximation (RPA), on r²SCAN's orbitals, for the relaxed crystal, its elements and most free atoms, without vibrations. It takes metals and magnets. In our tests it missed 41 measured formation enthalpies by 0.05 eV per atom on average, and r²SCAN by 0.07. Twelve light insulators' cohesive energies were 0.1 to 0.4 eV per atom below the measurements in Goldzak et al. (2022). VASP gives the exchange and correlation energies. In a second check, our DFT code repeats them for the crystal and most elements, but no free atom. Our own scripts combine and extrapolate runs with several cutoffs, k-meshes, boxes and frozen cores.", "caveats": ["The error is judged from the changes with the k-mesh and from tests against a second program. The cohesive energy's error also has an allowance for the free atoms, which is largest, and partly a guess, for an open d shell. Both errors leave out the RPA's own error.", "The RPA's orbitals, r²SCAN's and not PBEsol's, were chosen here partly because they matched measured energies and volumes slightly better, in tests that may have included this crystal."]}, "notes": ["VASP calculated the energy by the RPA, with exact exchange, on r²SCAN's orbitals, for the structure that r²SCAN relaxed, and moved no atom.", "The error is judged from the changes with the k-mesh and from tests against a second program. The cohesive energy's error also has an allowance for the free atoms, which is largest, and partly a guess, for an open d shell. Both errors leave out the RPA's own error. Between two forms of one formula the elements cancel, which usually leaves an error of 0.01 to 0.025 eV per atom. The calculations went as far as 125 k-points for Ni₃S₂."], "structure": {"cell": {"a": 5.676, "c": 7.059}, "sites": [["Ni", "9d", 0.7449, 0, 0], ["S", "6c", 0, 0, 0.2455]], "relaxed_in": "r²SCAN", "starting_structure": "a measured one from the Crystallography Open Database"}, "values": {"formation_energy_by_the_RPA_in_eV_per_atom": -0.34, "cohesive_energy_by_the_RPA_in_eV_per_atom": 3.99}, "notes_on_the_results": {"notes": ["Formation energy by the RPA: −0.34 ± 0.04 eV per atom, from ferromagnetic fcc Ni (space group Fm-3m) and orthorhombic S₈ (space group Fddd), whose energies were found beforehand. r²SCAN makes the moments of metallic Ni too large, so the magnetic part of its energy is the RPA's on PBEsol's orbitals, which in VASP changes the metal's energy by only 0.001 eV for each Ni atom. That form of S is over our size limit for this set-up of the RPA, so its energy is taken as that of rhombohedral S₆ (space group R-3), less the 40 meV per atom by which r²SCAN+rVV10 puts that above it. Solid Ni and S are as r²SCAN+rVV10 relaxed them.", "r²SCAN itself gives a formation energy of −0.432 eV per atom.", "Cohesive energy by the RPA: 3.99 ± 0.37 eV per atom, from free atoms, without zero-point motion. For comparison, it gives 4.3 ± 0.6 for ferromagnetic fcc Ni and 2.73 for orthorhombic S₈, in eV per atom.", "r²SCAN itself gives a cohesive energy of 4.41 eV per atom. On the same structure as the RPA, exact exchange alone gives −1.9 eV per atom, so that without correlation the crystal wouldn't be bound."], "on_the_method": {"uncertainty_of_the_calculation": {"formation energy": "0.04 eV per atom", "cohesive energy": "0.37 eV per atom"}}}, "run_times": {"this_calculation": ["Choice of k-meshes: 1 s on 4 vCPUs (Intel Xeon).", "VASP, r²SCAN ground state (5 atoms, 18×18×18 k-mesh): 5.0 min on 16 vCPUs (AMD EPYC).", "VASP, RPA@r²SCAN total energy with its ground state (5 atoms, 3×3×3 k-mesh, 460 eV cutoff, all bands, 307 eV response cutoff): 9.1 min on 32 vCPUs (AMD EPYC).", "VASP, RPA@r²SCAN total energy at reduced cutoffs with its ground state (5 atoms, 3×3×3 k-mesh, 380 eV cutoff, bands to 220 eV, 150 eV response cutoff): 2.3 min on 16 vCPUs (AMD EPYC).", "VASP, RPA@r²SCAN total energy at reduced cutoffs with its ground state, 2 runs (5 atoms, 380 eV cutoff, bands to 220 eV, 150 eV response cutoff): 4.0 min (4×4×4 k-mesh) and 17 min (5×5×5 k-mesh) on 32 vCPUs (AMD EPYC).", "Together these used 18 vCPU-hours."]}}